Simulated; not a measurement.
{"formula": "Co2FeGa", "space_group": "Fm-3m", "property": "vacancy", "of": {"defect": "Ga vacancy", "ends_as": "Co on Ga's site beside a vacancy of Co", "charge": 0}, "method": {"name": "r²SCAN supercell, relaxed in a fixed cell", "program": "dft", "known_error": "In 25 pure metals the vacancy's energy was 0.3 eV from the measured one on average and up to 1.1 eV off; no alloy or metallic compound was checked, and of magnetic compounds only two oxides, whose O vacancies were 0.3 and 0.9 eV too high."}, "notes": ["It is in a ferromagnetic supercell of 64 atoms that repeats every 9.8 Å.", "In the compound the chemical potential of Ga is at most its element's, and wherever it is lower, the vacancy costs less by as much.", "The remaining notes are on the crystal's structure and ground state.", "r²SCAN can give a metal moments that are too large, or that the real one lacks, and can choose the wrong order."], "values": {"formation_energy_with_its_atom_put_in_its_element_eV": 1.92, "the_same_with_no_atom_moved_eV": 3.69, "element_as": "α-Ga (space group Cmce)", "change_of_net_moment_muB": 3.0}, "structure": {"cell": {"a": 5.671}, "sites": [["Co", "8c", 0.25, 0.25, 0.25], ["Fe", "4a", 0, 0, 0], ["Ga", "4b", 0.5, 0.5, 0.5]], "relaxed_in": "r²SCAN", "starting_structure": "a measured one from the Crystallography Open Database"}, "ground_state": {"method": "r²SCAN", "program": "dft", "energy_above_hull_meV_per_atom": 0, "magnetic_order": "ferromagnetic"}, "notes_on_the_results": {"notes": ["Relaxing moves the nearest atoms: 8 Co by 0.05 to 2.40 Å inwards; 6 Fe by 0.01 Å outwards on average. One Co atom moves into the empty site and leaves its own, so the defect is an antisite beside a vacancy of Co. The distances that shorten by 0.4 Å or more, to under 3.6 Å, are 3 Co–Co from 2.84 to 2.38 Å, 3 Co–Co from 4.01 to 2.43 Å, 1 Co–Co from 4.91 to 2.44 Å and 3 Co–Fe from 4.70 to 2.89 Å.", "A learned potential (PET-OMat) gave DFT its first guess. It also pushed the atoms around this vacancy to look for other minima, and the lowest that it reached in that way led DFT to the form that counts. Such a search can miss a still lower one. Also relaxed: the same site from its first guess, 1.52 eV higher (its largest move is Co's 0.10 Å)."]}, "run_times": {"this_property": ["The learned potential PET-OMat, relaxations of a supercell with a vacancy (63 atoms, 1 defect position): 26 s on 16 vCPUs (Intel Xeon).", "r²SCAN relaxation in a fixed cell, 3 runs (3×3×3 k-mesh, spin-polarised): from 41 s (63 atoms, 4 steps) to 1.9 min (63 atoms, 5 steps) on 16 vCPUs (AMD EPYC), summing to 4.5 min.", "r²SCAN single point, 2 runs (4 atoms, spin-polarised): 5 s (432 k-points) and 10 s (3,456 k-points) on 4 vCPUs (AMD EPYC).", "r²SCAN single point, 2 runs (63 atoms, spin-polarised): 76 s (3×3×3 k-mesh) and 6.6 min (6×6×6 k-mesh) on 16 vCPUs (AMD EPYC).", "Together these used 3.4 vCPU-hours.", "Its runs, timed or not, include those on the perfect crystal, but not any shared ones behind its element's energy."]}}